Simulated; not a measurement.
{"formula": "AgInO2", "space_group": "R-3m", "property": "point defect", "of": {"defect": "Cl on O's site"}, "method": {"name": "HSE06 supercell at one k-point, with the atoms held where r²SCAN left them after a search in PBEsol, and corrected for its size", "program": "VASP 6.6.1, with our DFT code for the band gap and the permittivities, and pydefect 0.10.1 for the correction", "known_error": "Twenty donors' levels were 0.13 eV from measured ones on average, but the eight deeper than 0.1 eV were 0.3 off and the worst 1.2."}, "notes": ["Charges from +1 to −1 were calculated, in a supercell of 64 atoms whose images lie 9.9 Å apart. There, at one k-point, VASP relaxed eight defect structures with PBEsol, and then, with r²SCAN, the best at each charge that the defect held. A relaxation stops, often at its first step in the second functional, once it is predicted to gain under 4 meV more in the first or 8 meV in the second, and that gain is counted. One that runs out of steps may have up to 50 meV left. The size correction (after Kumagai and Oba) uses a static permittivity of 7.4 to 9.0 by axis.", "A DX centre isn't ruled out, since the search has missed that deep state of charge −1 in other such donors. Only the nearest neighbours are listed, so longer bonds may be left out.", "A shallow level's depth isn't the hybrid's own, since the model takes its mass and permittivity from the study in r²SCAN.", "The remaining notes are on the crystal's structure and ground state.", "r²SCAN puts Cu's and Ag's filled d levels too high, so such a compound's gap is typically 0.8 to 1.5 eV too narrow, and can close."], "caution": "Some of these results are doubtful; see the notes after them.", "structure": {"cell": {"a": 3.284, "c": 18.951}, "sites": [["Ag", "3a", 0, 0, 0], ["In", "3b", 0, 0, 0.5], ["O", "6c", 0, 0, 0.11]], "relaxed_in": "r²SCAN", "starting_structure": "a measured one from the Crystallography Open Database"}, "values": {"host_band_gap_eV": 1.62, "stable_charges": [1, 0], "transition_levels": [{"charges": "+1/0", "above_valence_band_eV": 1.56, "below_conduction_band_eV": 0.06, "kind": "shallow donor"}]}, "ground_state": {"method": "r²SCAN", "program": "our DFT code", "energy_above_hull_meV_per_atom": 0, "magnetic_order": "none"}, "notes_on_the_results": {"notes": ["VASP then ran HSE06 on two of the defect's structures and on the perfect cell, with the atoms held. Those are the states that were stable in r²SCAN or might become so, and the hybrid hasn't tested any other charge. The valence-band top is the perfect cell's highest level, moved by r²SCAN's step from its k-point to the true top, and the gap of 1.6 eV is HSE06's by our DFT code.", "As the Fermi level rises through the gap, the defect's charge goes from +1 to 0. (+1/0) is shallow: no deeper state of its electron was found, and a hydrogen-like model with a calculated band mass of 0.32 free-electron masses binds it by roughly 0.062 eV. No negative state was found to be stable in the gap.", "Counting from the valence-band top, the study from r²SCAN's energies, in the same gap, has (+1/0) shallow, about 0.062 eV from its own band's edge by a hydrogen-like model.", "At a charge of +1, it has 1 Ag at 2.20 Å and 3 In at 2.57 Å, where O had 1 Ag at 2.08 Å and 3 In at 2.18 Å, and lies 0.3 Å off the site.", "In HSE06 some of the charge is in a band at a charge of 0, so that state is left out.", "These further numbers aren't settled. A state at a charge of 0 isn't counted, since some of the charge is in a band. If it is counted, then by HSE06's own states, at +1 and 0, (+1/0) lies 0.41 eV inside the conduction band. The energy of so spread an electron depends on the cell. At its one k-point, the perfect crystal's lowest empty level lies 0.73 eV above the conduction-band bottom, and the electron gains up to 0.14 eV by exchange with itself."]}, "run_times": {"this_property": ["Our DFT code, r²SCAN single point (4 atoms, 196 k-points): 3 s on 4 vCPUs (AMD EPYC).", "Our DFT code, HSE06 single point with band energies (4 atoms, 256 k-points, bands at 3 k-points): 82 s on 16 vCPUs (Intel Xeon).", "Our DFT code, r²SCAN single point with band energies (4 atoms, 432 k-points, bands at 4 k-points): 4 s on 4 vCPUs (Intel Xeon).", "Our DFT code, r²SCAN DFPT Γ-point phonons, permittivity and Born charges with their ground state (4 atoms, 256 k-points, 256-point k-mesh for the field's response in a reduced basis): 5.4 min on 4 vCPUs (Intel Xeon).", "pydefect, finite-size charge corrections, 8 runs: 2 to 3 s each on 4 vCPUs (AMD EPYC), summing to 19 s.", "Its runs, timed or not, include those on the perfect crystal, and the semilocal search for the defect's structures."]}}